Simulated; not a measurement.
{"formula": "CoMn2S4", "space_group": "Imma", "property": "a calculation that gave no result", "of": {"calculation": "magnetocrystalline anisotropy", "settings": {"functional": "r2SCAN", "self-consistent": false}}, "method": {"name": "magnetocrystalline anisotropy, for the crystal as relaxed in r²SCAN", "program": "dft"}, "notes": ["The remaining notes are on the crystal's structure and ground state.", "Without a U, r²SCAN can turn an insulating sulfide or selenide with moments into a metal, as r²SCAN did GaV₄S₈ in our tests, though most such metals had no gap in HSE06 either.", "r²SCAN can give a metal moments that are too large, or that the real one lacks, and can choose the wrong order."], "caution": "The crystal's structure or ground state is in some doubt; see the notes after the results.", "structure": {"cell": {"a": 6.93, "b": 6.911, "c": 10.162}, "sites": [["Co", "4c", 0.25, 0.25, 0.25], ["Mn", "4a", 0, 0, 0], ["Mn", "4e", 0, 0.25, 0.6197], ["S", "8h", 0, 0.0301, 0.2467], ["S", "8i", 0.2349, 0.25, 0.0253]], "relaxed_in": "r²SCAN", "starting_structure": "a guess, made by putting other elements into another crystal's structure, and relaxing or resizing it with learned potentials"}, "ground_state": {"method": "r²SCAN", "program": "dft", "energy_above_hull_meV_per_atom": 57, "magnetic_order": "antiferromagnetic"}, "notes_on_the_results": {"notes": ["The anisotropy is not settled, since spin–orbit coupling cants the spins or mixes the levels too strongly for second variation to hold. Second variation gives K = 0.277 MJ/m³, which isn't given as a value. Spin–orbit coupling is added to the collinear state by second variation. In r²SCAN the spin moments within atomic spheres are Mn1 ±3.66, Mn2 ±3.98, S1 ±0.02 μB. The finest k-mesh has 1,728 points, with 138 empty bands and a smearing of 0.1 eV.", "The remaining notes are on the crystal's structure and ground state.", "Another structure of this formula, one from Alexandria in space group Fd-3m, lies 53 meV per atom below the crystal.", "In its magnetic order, a distortion shifts atoms by up to 0.01 Å, which is averaged out in the structure that is given."]}, "run_times": {"this_calculation": ["r²SCAN single point with force-theorem magnetic anisotropy, 2 runs (14 atoms, 6×6×6 k-mesh, spin-polarised): 1.8 min and 7.4 min (12×12×12 k-mesh for the non-self-consistent bands) on 16 vCPUs (AMD EPYC).", "pymatgen, Ewald sums of magnetic dipoles: 1 s on 4 vCPUs (Intel Xeon).", "Together these used 2.4 vCPU-hours."]}}